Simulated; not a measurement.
{"formula": "CaCO3", "space_group": "R-3c", "property": "relaxed structure and ground state", "method": {"name": "r²SCAN+D3", "program": "dft", "in_general": "The crystal is relaxed with density functional theory in a plane-wave PAW code, using r²SCAN+D3, with spin. That is r²SCAN, a meta-GGA functional, with the D3(BJ) correction for dispersion forces. DFT starts from a learned potential's guess (PET-MAD or PET-OMat) where that lies near the starting structure, and from the starting structure too where the guess goes far. A few collinear magnetic orders are tried wherever a moment survives, and the relaxation keeps the starting symmetry unless such an order lowers it. All this is at 0 K, for perfectly ordered crystals, without zero-point energy, spin–orbit coupling or a Hubbard U. D3 adds an attraction between pairs of atoms, whose strength goes by their elements and their numbers of neighbours. It is used with Becke–Johnson damping and without its three-body term. D4 has one, but its pair terms differ too, since they depend on charges and have other fitted numbers. In the binding between layers, chains or molecules, that difference outweighed the triples in about half of 38 crystals that we compared. For some elements the pairs' strength can change abruptly with the number of neighbours, which put steps of up to 75 meV per atom in the energies of their measured crystals as we scaled the cells. Such steps turned up with Cr, Mn, Fe, Co, Ni, Ge, Mo, Tc, Ru, Pd, In, Sn, W, Re, Tl and Pb, though seldom with some of them."}, "values": {"volume_Å3_per_atom": 12.13, "density_g_per_cm3": 2.74, "formation_energy_eV_per_atom": -2.463, "band_gap_eV": 5.82, "least_direct_gap_eV": 5.92, "magnetic_order": "none"}, "structure": {"cell": {"a": 4.994, "c": 16.849}, "sites": [["Ca", "6b", 0, 0, 0], ["C", "6a", 0, 0, 0.25], ["O", "18e", 0.2574, 0, 0.25]], "relaxed_in": "r²SCAN+D3", "starting_structure": "a measured one from the Crystallography Open Database", "before_relaxation": {"space_group": "R-3c", "cell": {"a": 4.988, "c": 17.061}, "sites": [["Ca", "6b", 0, 0, 0], ["C", "6a", 0, 0, 0.25], ["O", "18e", 0.2567, 0, 0.25]]}}, "measured": ["Measured at 297 K: a = 4.988 Å and c = 17.061 Å (Markgraf and Reeder, American Mineralogist 70, 590, 1985; COD 9000965). The relaxed volume is 1.0% smaller. In the measured cell, the relaxed fractional coordinates put every atom within 0.01 Å of its measured place."], "notes_on_the_results": {"notes": ["Relaxed CaCO₃: space group R-3c, 10 atoms in the primitive cell, 12.13 Å³ per atom, 2.74 g/cm³", "Neighbours: Ca has 6 O at 2.35 Å [CaO₆ octahedron]. C has 3 O at 1.29 Å. O has 1 C at 1.29 Å and 2 Ca at 2.35 Å.", "Formation energy: −2.463 eV per atom, from fcc Ca (space group Fm-3m), graphite (space group P6_3/mmc) and O₂ molecules.", "Magnetism: no moments survive from a start with parallel spins.", "Band gap (r²SCAN+D3): 5.82 eV, indirect, from the zone-boundary point k = (0, 0.5, 1) to a point near k = (0, 0, 1.2). The least direct gap is 5.92 eV, at the zone-boundary point k = (0, 0.5, 1). Here k is in the reciprocal axes of the conventional cell."]}, "run_times": {"this_calculation": ["r²SCAN+D3 single point, 2 runs (10 atoms): 6 s (320 k-points) and 10 s (108 k-points, spin-polarised) on 4 vCPUs (AMD EPYC).", "r²SCAN+D3 relaxation (10 atoms, 108 k-points, 4 steps): 7 s on 4 vCPUs (AMD EPYC).", "r²SCAN+D3 single point with band energies, 2 runs (10 atoms, 108 k-points): 2 s (bands at 12 k-points) and 4 s (bands at 68 k-points) on 4 vCPUs (AMD EPYC).", "s-dftd3, D3 dispersion energies at several volumes (10 atoms): 1 s on 4 vCPUs (Intel Xeon).", "Together these used 2.0 vCPU-minutes."]}}